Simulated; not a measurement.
{"formula": "CsPbCl5", "space_group": "Immm", "property": "refractive index and optical absorption", "method": {"name": "r²SCAN+rVV10 by independent particles, moved to HSE06's gap, without excitons, local fields, phonons or spin–orbit coupling", "program": "dft", "known_error": "In our tests on 54 crystals with direct gaps over 1.2 eV, it missed the refractive index measured below the gap by 3% on average, while Abbe numbers were about a quarter too high, and absorption near the edge was often only half the measured."}, "notes": ["If p, d or f levels of Pb form a band edge, spin–orbit coupling mixes them, which can brighten a weak or forbidden transition, though not one that parity forbids, and can shrink the spread between polarisations.", "The onsets share the error of HSE06's gap. In our tests on 150 semiconductors to which it gave 1 to 4 eV, HSE06 missed the measured gap by 0.3 eV on average, and was up to about 1 eV too narrow in ionic ones.", "The remaining notes are on the crystal's structure and ground state.", "The gap of a halide in r²SCAN+rVV10 is typically 25 to 35% too narrow, by our tests."], "caution": "The crystal's structure or ground state is in some doubt; see the notes after the results.", "values": {"refractive_index_at_long_wavelengths": 1.92, "electronic_permittivity": 3.69, "refractive_index_at_589_nm": 2.07, "refractive_index_at_589_nm_by_polarisation": {"along a": 2.03, "along b": 2.09, "along c": 2.08}, "birefringence_at_long_wavelengths": 0.076, "birefringence_at_589_nm": 0.055, "abbe_number": null, "onset_of_direct_absorption_at_1_per_μm_eV": 2.51, "onset_above_band_gap_eV": 0.31, "onset_of_direct_absorption_at_10_per_μm_eV": 2.73, "direct_absorption_at_589_nm_per_μm": 0, "efficiency_of_an_ideal_solar_cell_0.5_μm_thick_by_direct_absorption_percent": 11.2}, "structure": {"cell": {"a": 5.488, "b": 7.22, "c": 10.974}, "sites": [["Cs", "2a", 0, 0, 0], ["Pb", "2c", 0.5, 0.5, 0], ["Cl", "2d", 0.5, 0, 0.5], ["Cl", "8l", 0, 0.2462, 0.3429]], "relaxed_in": "r²SCAN+rVV10", "starting_structure": "a calculated one from the Alexandria database"}, "ground_state": {"method": "r²SCAN+rVV10", "program": "dft", "energy_above_hull_meV_per_atom": 81, "magnetic_order": "none"}, "notes_on_the_results": {"notes": ["Every transition is moved up by 0.78 eV, which makes the least direct gap 2.31 eV, as in HSE06. The band gap in HSE06 is 2.21 eV, and without phonons nothing is absorbed between the two.", "The transition across r²SCAN+rVV10's least direct gap, at Γ, is forbidden or nearly so: its Kane energy 2|p|²/m is under 0.01 eV. The first transition at that point whose mean Kane energy is 1 eV or more lies 2.64 eV higher.", "Some polarisation reaches 1 per μm at 2.49 eV, and at 2.64 eV all of them do, a spread of 0.15 eV. By axis, it is first reached at 2.49 eV along a, 2.64 eV along b and 2.56 eV along c.", "Up to 9 eV, the mean ε₂, smoothed by 0.1 eV, has peaks of 2.4 at 2.9 eV, 4.8 at 5.4 eV, 1.5 at 7.0 eV and 3.6 at 8.6 eV.", "The mean index rises by 0.3339 from 656 to 486 nm, for an Abbe number of 3.2, which doesn't count, since the crystal absorbs at or near those wavelengths.", "Sunlight (AM1.5G) offers 10.5 mA/cm² above the band gap of 2.21 eV, of which a film 500 nm thick on a mirror, with no reflection at its front, absorbs 6.4 by direct transitions. With only the radiative loss of a perfect absorber with that gap, a film's efficiency would be 11.2%.", "The remaining notes are on the crystal's structure and ground state.", "The crystal's strongest bonds, judged by their lengths, formed layers before its relaxation, and now form a three-dimensional network."]}, "run_times": {"this_property": ["HSE06 single point with band energies (7 atoms, 75 k-points, bands at 7 k-points): 15 s on 16 vCPUs (Intel Xeon).", "r²SCAN+rVV10 single point with independent-particle optics (7 atoms, 72 k-points, 36-point k-mesh for the optics, 68 bands, k·p interpolation between the k-points): 39 s on 4 vCPUs (Intel Xeon).", "r²SCAN+rVV10 single point with independent-particle optics (7 atoms, 72 k-points, 1 k-point for the optics, 14 empty bands): 24 s on 4 vCPUs (Intel Xeon).", "Together these used 8.2 vCPU-minutes."]}}